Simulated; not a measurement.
{"subject": "Diffusion of one Zn adatom at an A step (with a square microfacet) of Ru(0001)", "series": ["Adatoms at an A step (with a square microfacet) of Ru(0001), in which the adatom changes", "Zn adatoms at an A step (with a square microfacet) of metals' close-packed faces, in which the substrate's metal changes"], "substrate": "The cell has Ru₁₀₈ and one adatom, in 8.07 × 19.12 Å at 90°, and is 24.5 Å high. It was cut from the hcp crystal (a = 2.691 Å in PBEsol, and r²SCAN+rVV10's c/a of 1.577), with close-packed rows along x, and its lowest 54 atoms are held. The slab is the vicinal (1 0 -1 8) face, whose straight steps have no kinks and lie only four or five rows apart. The clean slab was relaxed in each semilocal method, also from one random shake, which found nothing lower by over 0.02 eV. No other reconstruction was tried, whatever the real face does.", "method": {"PBEsol": "Plane-wave PAW in the DFT code, with a cutoff of 420 eV (the middle of a smooth one), 4 × 2 k-points shifted off Γ, Gaussian smearing of 0.15 eV extrapolated to zero, and a dipole correction. Sites and saddles were run without spin, unless a test of each found a lower magnetic state. Each site and saddle is converged to 0.03 eV/Å on DFT's own forces, and each saddle's DFT curvature along its path is negative or nearly zero, unless a doubt says otherwise. Forces had an SCF tolerance of 1e-6 eV an atom, which is looser than the default. Each energy had the default, and the program's search for lower electronic states. In a magnetic slab that search keeps the order of the slab's moments.", "r²SCAN+rVV10": "Converged in the same way at its own lattice constant (+0.2%), with a cutoff of 450 eV. Its points began at PBEsol's, and it had no search of its own for other sites or paths.", "RPBE": "Converged in the same way at its own lattice constant (+1.6%), with a cutoff of 420 eV. Its points began at PBEsol's, and it had no search of its own for other sites or paths.", "search": "The learned potential PET-MAD-S v1.6.0 and then PET-OMAD-S v1.0.0, corrected to this case's 34 PBEsol points, proposed the structures. From 18 unlike places it found 8 sites and traced 5 paths between sites, and 3 exchanges with one surface atom, of which DFT followed the lowest if it came within about 0.6 eV of the hops. Every energy here is DFT's, but which sites a saddle joins, and the stability of each point in other directions, rest on that corrected potential. An exchange that DFT didn't follow can still end far below the adatom's lowest site.", "left_out": "The energies have no zero-point or thermal part, and no spin–orbit coupling. The cell is neutral, and the surface has no defects but those named."}, "known_errors": ["Against 5 measured barriers along steps, r²SCAN+rVV10's median error is 35% (0.27 eV), and against 10 measured Ehrlich–Schwoebel barriers it is 0.15 eV (120% of their mean size), with 0.68 eV the worst. PBEsol's are 39% and 136%, and RPBE's 30% and 98%. Always guessing the median measured value would err by 18% and 0.05 eV (44%), so both miss our marks. It was noticed afterwards that one measured descent probably counts from a trap at the step's brink. Counted so, r²SCAN+rVV10's median error falls to 0.10 eV (85%), which still misses. Real steps have kinks, at which descent can be easier. On flat faces, mostly of metals, r²SCAN+rVV10's barriers have a median error of 26% against 87 measurements, which misses our mark of 20%.", "Against 26 measured adsorption energies of metal atoms, nearly all on metals, r²SCAN+rVV10's median error is 26% (0.53 eV; always guessing the measured median gives 15%), and it binds too strongly in 21. That misses our mark of 10%.", "A harder search from other starts, begun on another potential, was made for 7 random cases of this sort (1 slower one had not ended, and may do worse). It changed none of 27 barriers by over 0.03 eV, and 1 more had a value in only one of the searches. Rearranged structures are only met by chance, and it met one over 0.1 eV below the usual search's lowest in none of those cases.", "In 4 random cases at steps, one more layer with a finer k-mesh and more vacuum changed barriers by a mean of 0.02 eV (4% of their mean size) and at most 0.05 eV, and adsorption energies by a mean of 0.01 eV (1% or less of their mean size) and at most 0.01 eV. It changed one case's Ehrlich–Schwoebel barriers by more, from +0.09 to -0.06 eV by a hop, and from -0.07 to -0.16 by exchange. Wider terraces weren't tried. "], "meanings": "An adsorption energy is from the clean slab and the free atom, and is negative where the atom binds. The terrace's hop runs along the step, between the first and second rows behind the edge's own. A barrier for descending counts from the lowest site at the brink, or from the terrace's if the brink has none. An Ehrlich–Schwoebel barrier is the descent's saddle less that of the terrace's hop. In an exchange the adatom takes the place of an atom of the edge, and pushes it out to the step's foot. Exchange on the terrace and along the foot isn't covered, though on some (100) faces it is the terrace's easier move.", "doubts": ["Some of these results are doubtful; see the notes after them."], "energies_eV": {"barrier for hopping on the terrace": {"PBEsol": 0.096, "r²SCAN+rVV10": 0.096, "RPBE": 0.069}, "barrier for hopping along the step's foot": {"PBEsol": 0.484, "r²SCAN+rVV10": 0.487, "RPBE": 0.396}, "barrier for descending by a hop": {"PBEsol": 0.204, "r²SCAN+rVV10": 0.231, "RPBE": 0.096}, "Ehrlich–Schwoebel barrier, by a hop": {"PBEsol": 0.221, "r²SCAN+rVV10": 0.264, "RPBE": 0.12}, "energy at the step's foot, from the terrace": {"PBEsol": -0.885, "r²SCAN+rVV10": -0.894, "RPBE": -0.716}, "adsorption energy at the step's foot": {"PBEsol": -2.765, "r²SCAN+rVV10": -2.876, "RPBE": -1.858}}, "agreement_between_methods": ["The barrier for hopping along the step's foot spans 0.091 eV among these 3 methods, or 20% of their mean size.", "The adsorption energy at the step's foot spans 1.018 eV among these 3 methods, or 41% of their mean size.", "They agree on the sign of each energy that more than one of them gives."], "rates_per_second": {"about": "At 25, 100, 250 and 400 °C, for crossing one copy of that saddle from the site that its barrier counts from, by transition-state theory with no tunnelling or recrossing. Every method takes PBEsol's prefactors, which treat the adatom alone, on a held slab, as a quantum harmonic oscillator. The prefactors haven't been checked against measurements, and an error of 0.1 eV in a barrier changes a rate 49-fold at 25 °C and 5.6-fold at 400 °C.", "hopping on the terrace": {"prefactor": "1.9e12, 1.9e12, 1.9e12, 1.9e12 (from vibrations of 2.4, 2.5 and 5.4 THz at the site, and 3.2 and 5.4 THz across the saddle)", "note": "The barrier is under 3 kT from 25 °C in RPBE, and from 100 °C in PBEsol and r²SCAN+rVV10. The motion is then no longer by separate hops, and the rate is only a scale.", "PBEsol": "4.4e10, 9.4e10, 2.2e11, 3.6e11", "r²SCAN+rVV10": "4.4e10, 9.4e10, 2.2e11, 3.6e11", "RPBE": "1.3e11, 2.2e11, 4.0e11, 5.7e11", "fastest_over_slowest": "2.9, 2.3, 1.8, 1.6"}, "hopping along the step's foot": {"prefactor": "4.5e12, 4.5e12, 4.4e12, 4.4e12 (from vibrations of 3.3, 3.8 and 5.2 THz at the site, and 2.6 and 5.7 THz across the saddle)", "PBEsol": "3.0e4, 1.3e6, 9.6e7, 1.1e9", "r²SCAN+rVV10": "2.6e4, 1.2e6, 9.0e7, 1.0e9", "RPBE": "9.1e5, 2.0e7, 6.8e8, 4.8e9", "fastest_over_slowest": "35, 17, 7.5, 4.8"}, "descending by a hop": {"prefactor": "1.9e12, 1.9e12, 1.9e12, 1.9e12 (from vibrations of 1.8, 2.5 and 5.3 THz at the site, and 2.6 and 4.9 THz across the saddle)", "note": "The barrier is under 3 kT from 100 °C in RPBE. The motion is then no longer by separate hops, and the rate is only a scale.", "PBEsol": "6.8e8, 3.3e9, 2.0e10, 5.6e10", "r²SCAN+rVV10": "2.4e8, 1.4e9, 1.1e10, 3.5e10", "RPBE": "4.5e10, 9.5e10, 2.2e11, 3.6e11", "fastest_over_slowest": "1.9e2, 67, 20, 10"}}, "sites_and_saddles_in_PBEsol": {"terrace site": {"nearest_neighbours_A": "1 Ru at 2.53, 2 Ru at 2.55", "distance_beyond_the_edge's_row_A": -2.99, "height_over_the_edge's_row_A": 2.01, "most_displaced_atom_of_the_slab": "Ru, by 0.04 Å", "adatom's_Bader_charge_e": 0.21, "adatom's_Hirshfeld_moment_muB": 0.0, "change_in_the_work_function_eV": -0.22, "atoms_around_the_adatom_A": "Zn 0.00 0.00 0.00; Ru 0.00 -1.14 -2.27; Ru 1.38 1.23 -1.75; Ru -1.38 1.23 -1.75; Ru 0.00 3.39 -1.29; Ru 2.69 -1.09 -2.26; Ru -2.69 -1.09 -2.26; Ru 0.00 0.89 -3.93"}, "saddle on the terrace": {"energy_over_the_terrace_site_eV": 0.096, "nearest_neighbours_A": "1 Ru at 2.47, 1 Ru at 2.49", "distance_beyond_the_edge's_row_A": -3.38, "height_over_the_edge's_row_A": 2.06, "most_displaced_atom_of_the_slab": "Ru, by 0.07 Å", "adatom's_Bader_charge_e": 0.22, "adatom's_Hirshfeld_moment_muB": 0.0, "change_in_the_work_function_eV": -0.24, "adatom's_rough_share_of_the_motion_along_the_path": 0.99, "atoms_around_the_adatom_A": "Zn 0.00 0.00 0.00; Ru 0.73 -0.74 -2.24; Ru -0.69 1.66 -1.71; Ru -2.00 -0.70 -2.21; Ru 2.02 1.60 -1.70; Ru 0.70 3.79 -1.26; Ru -0.65 -2.96 -2.73; Ru -3.35 1.61 -1.72; Ru 3.39 -0.70 -2.23; Ru 0.69 1.29 -3.90"}, "site at the brink": {"energy_over_the_terrace_site_eV": 0.112, "nearest_neighbours_A": "2 Ru at 2.53, 1 Ru at 2.61", "distance_beyond_the_edge's_row_A": -1.54, "height_over_the_edge's_row_A": 2.03, "most_displaced_atom_of_the_slab": "Ru, by 0.08 Å", "adatom's_Bader_charge_e": 0.21, "adatom's_Hirshfeld_moment_muB": 0.0, "change_in_the_work_function_eV": -0.25, "atoms_around_the_adatom_A": "Zn 0.00 0.00 0.00; Ru -1.39 -0.22 -2.11; Ru 1.39 -0.22 -2.11; Ru 0.00 2.03 -1.64; Ru 0.00 -2.50 -2.61; Ru -2.69 1.95 -1.65; Ru 2.69 1.95 -1.65"}, "saddle of the descent by a hop": {"energy_over_the_terrace_site_eV": 0.317, "nearest_neighbours_A": "1 Ru at 2.51, 1 Ru at 2.52", "distance_beyond_the_edge's_row_A": 0.63, "height_over_the_edge's_row_A": 2.02, "most_displaced_atom_of_the_slab": "Ru, by 0.04 Å", "adatom's_Bader_charge_e": 0.18, "adatom's_Hirshfeld_moment_muB": 0.0, "change_in_the_work_function_eV": -0.23, "adatom's_rough_share_of_the_motion_along_the_path": 0.99, "atoms_around_the_adatom_A": "Zn 0.00 0.00 0.00; Ru 1.38 -0.18 -2.09; Ru -1.38 -0.18 -2.09; Ru 0.00 -2.30 -2.56; Ru 0.00 -0.36 -4.22; Ru 1.34 1.95 -3.69; Ru -1.34 1.95 -3.69; Ru 2.69 -2.33 -2.58; Ru -2.69 -2.33 -2.58"}, "site at the step's foot": {"energy_over_the_terrace_site_eV": -0.885, "nearest_neighbours_A": "2 Ru at 2.57, 2 Ru at 2.65, 1 Ru at 2.70", "distance_beyond_the_edge's_row_A": 2.29, "height_over_the_edge's_row_A": 0.04, "most_displaced_atom_of_the_slab": "Ru, by 0.05 Å", "adatom's_Bader_charge_e": 0.21, "adatom's_Hirshfeld_moment_muB": 0.0, "change_in_the_work_function_eV": -0.04, "atoms_around_the_adatom_A": "Zn 0.00 0.00 0.00; Ru -1.38 -0.11 -2.16; Ru 1.38 -0.11 -2.16; Ru -1.34 -2.23 -0.52; Ru 1.34 -2.23 -0.52; Ru 0.00 2.14 -1.65; Ru 0.00 -2.42 -2.65; Ru -2.69 2.13 -1.68; Ru 2.70 2.13 -1.68; Ru 0.00 1.09 -4.03"}, "saddle along the step's foot": {"energy_over_the_terrace_site_eV": -0.401, "nearest_neighbours_A": "1 Ru at 2.43, 1 Ru at 2.66, 2 Ru at 2.84", "distance_beyond_the_edge's_row_A": 2.67, "height_over_the_edge's_row_A": 0.09, "most_displaced_atom_of_the_slab": "Ru, by 0.13 Å", "adatom's_Bader_charge_e": 0.23, "adatom's_Hirshfeld_moment_muB": 0.0, "change_in_the_work_function_eV": -0.09, "adatom's_rough_share_of_the_motion_along_the_path": 0.99, "atoms_around_the_adatom_A": "Zn 0.00 0.00 0.00; Ru 0.00 -0.51 -2.38; Ru 0.00 -2.58 -0.64; Ru 1.34 1.76 -1.79; Ru -1.34 1.76 -1.79; Ru -2.69 -0.47 -2.26; Ru 2.69 -0.47 -2.26; Ru -2.69 -2.56 -0.66; Ru 2.69 -2.56 -0.66; Ru 1.34 -2.78 -2.78; Ru -1.34 -2.78 -2.79"}}, "clean_surface": {"work_function_eV": {"PBEsol": 4.84, "r²SCAN+rVV10": 4.81, "RPBE": 4.54}, "largest_Hirshfeld_moment_of_an_atom_muB": {"PBEsol": 0.0, "r²SCAN+rVV10": 1.0, "RPBE": 0.0}}, "free_atom": {"moment_muB": {"PBEsol": 0.0, "r²SCAN+rVV10": 0.0, "RPBE": 0.0}}, "notes_on_the_results": {"doubts": ["For the site at the brink, the program warned in r²SCAN+rVV10 that it couldn't confirm the electronic state as the lowest.", "The clean slab is magnetic in r²SCAN+rVV10 (up to 1.00 μB on an atom), but not in PBEsol and RPBE. That magnetism may be an error of the functional, which its values then carry."]}, "run_times": ["r²SCAN+rVV10 relaxation of a bulk metal in the DFT code (2 atoms): 12 s on 8 vCPUs (AMD EPYC).", "r²SCAN+rVV10 relaxation of a clean slab (108 atoms): 6,406 s on 16 vCPUs (AMD EPYC).", "PBEsol relaxation of a bulk metal in the DFT code (2 atoms): 8 s on 8 vCPUs (AMD EPYC).", "PBEsol relaxation of a clean slab, 2 runs (108 atoms): 129 to 625 s each on 16 vCPUs (AMD EPYC).", "search for sites and paths on the learned potential PET-MAD-S v1.6.0 (109 atoms): 246 s on 8 vCPUs (Intel Xeon).", "PBEsol single points that steer the search in the DFT code, 4 runs (109 atoms): 250 to 599 s each on 16 vCPUs (AMD EPYC, AMD EPYC 9755, Intel Xeon).", "search for sites and paths on the learned potential PET-OMAD-S v1.0.0, corrected to the DFT points so far, 4 runs (109 atoms): 173 to 327 s each on 8 vCPUs (AMD EPYC).", "PBEsol points that settle a minimum, and its search for lower states, in the DFT code, 5 runs (109 atoms): 522 to 2,403 s each on 16 vCPUs (Intel Xeon).", "PBEsol points that settle a saddle, and its search for lower states, in the DFT code, 4 runs (109 atoms): 586 to 3,382 s each on 16 vCPUs (AMD EPYC, Intel Xeon).", "PBEsol single point of a clean slab, with the search for lower states, in the DFT code (108 atoms): 435 s on 16 vCPUs (AMD EPYC).", "PBEsol states of a free atom in the DFT code (1 atoms): 11 s on 8 vCPUs (AMD EPYC).", "PBEsol single points for the adatom's vibrations in the DFT code, 6 runs (109 atoms): 559 to 683 s each on 16 vCPUs (AMD EPYC 9755, Intel Xeon 6975P-C).", "r²SCAN+rVV10 single point of a clean slab, with the search for lower states, in the DFT code (108 atoms): 4,851 s on 16 vCPUs (AMD EPYC).", "r²SCAN+rVV10 states of a free atom in the DFT code (1 atoms): 23 s on 8 vCPUs (AMD EPYC).", "r²SCAN+rVV10 points that settle a minimum, and its search for lower states, in the DFT code, 3 runs (109 atoms): 6,228 to 13,777 s each on 32 vCPUs (Intel Xeon).", "r²SCAN+rVV10 points that settle a saddle, and its search for lower states, in the DFT code, 4 runs (109 atoms): 2,871 to 7,008 s each on 32 vCPUs (AMD EPYC, Intel Xeon).", "RPBE relaxation of a bulk metal in the DFT code (2 atoms): 8 s on 8 vCPUs (AMD EPYC).", "RPBE relaxation of a clean slab, 2 runs (108 atoms): 229 to 538 s each on 16 vCPUs (AMD EPYC).", "RPBE single point of a clean slab, with the search for lower states, in the DFT code (108 atoms): 675 s on 16 vCPUs (AMD EPYC).", "RPBE states of a free atom in the DFT code (1 atoms): 7 s on 8 vCPUs (AMD EPYC).", "RPBE points that settle a minimum, and its search for lower states, in the DFT code, 3 runs (109 atoms): 507 to 1,718 s each on 16 vCPUs (AMD EPYC, Intel Xeon).", "RPBE points that settle a saddle, and its search for lower states, in the DFT code, 4 runs (109 atoms): 586 to 942 s each on 16 vCPUs (AMD EPYC, Intel Xeon)."]}